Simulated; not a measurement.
{"formula": "CuInZrSeS2", "space_group": "Cmcm", "property": "Seebeck coefficient against doping and temperature", "of": {"carriers": "electrons"}, "method": {"name": "Boltzmann equation at a constant relaxation time, on r²SCAN's bands with spin–orbit coupling", "program": "The DFT code and BoltzTraP2 26.3.1", "known_error": "In our tests on 18 doped crystals with gaps under 1 eV in r²SCAN, it missed 76 measured coefficients by 24 μV/K in the median, and nine in ten by under 100. Our checks add no k-points between the lines that a note describes, so a value can occasionally be off by several times what they show, above all where many bands cross near an edge, as in a supercell."}, "notes": ["Each mass is that of one parabolic band with as many electrons and the same conductivity or Seebeck coefficient. Those are of the electrons alone, and count the undoped crystal's own among them.", "While one sign of carrier conducts, the coefficient depends on how the relaxation time changes with energy, and not on its length. The second set of values has scattering in proportion to the density of states, which in doped crystals missed measurements by more, nearly always falling short, and sometimes had the wrong sign.", "The highest power factor is sought among the dopings of 10¹⁷ to 10²¹ per cm³ that give the coefficient the carriers' own sign, and leave the Fermi level within 0.5 eV of the gap.", "Doping only moves the Fermi level in the static crystal's bands, which is crude at 10²¹ per cm³. Phonon drag and polarons are left out, and whether the crystal can be so doped or so heated isn't calculated.", "The remaining notes are on the crystal's structure and ground state.", "r²SCAN puts Cu's and Ag's filled d levels too high, so such a compound's gap is typically 0.6 to 1.1 eV too narrow, and can close."], "caution": "Some of these results are doubtful; see the notes after them.", "structure": {"cell": {"a": 3.74, "b": 14.302, "c": 10.024}, "sites": [["Cu", "4c", 0, 0.464, 0.25], ["In", "4c", 0, 0.7577, 0.25], ["Zr", "4a", 0, 0, 0], ["Se", "4c", 0, 0.0745, 0.25], ["S", "8f", 0, 0.3806, 0.0572]], "relaxed_in": "r²SCAN", "starting_structure": "a calculated one from the Open Quantum Materials Database"}, "values": {"net_doping_per_cm3": [1e+18, 1e+19, 1e+20, 1e+21], "seebeck_coefficient_microvolt_per_K": {"300 K": [-596, -399, -214, -67], "600 K": [-552, -489, -295, -113], "900 K": [-85, -341, -333, -146]}, "seebeck_coefficient_with_scattering_by_density_of_states_microvolt_per_K": {"300 K": [-510, -316, -151, -50], "600 K": [-429, -431, -244, -87], "900 K": [35, -238, -290, -116]}, "seebeck_coefficient_by_axis_microvolt_per_K": {"a": {"300 K": [-602, -405, -217, -65], "600 K": [-611, -490, -294, -113], "900 K": [-249, -416, -335, -147]}, "b": {"300 K": [-598, -402, -230, -87], "600 K": [-413, -514, -323, -126], "900 K": [210, -142, -348, -157]}, "c": {"300 K": [-560, -365, -192, -76], "600 K": [-272, -476, -290, -109], "900 K": [257, -53, -316, -132]}}, "conductivity_over_relaxation_time_1e18_per_ohm_m_s": {"300 K": [0.034, 0.34, 3.3, 31], "600 K": [0.038, 0.32, 3.1, 29], "900 K": [0.31, 0.43, 2.9, 27]}, "conductivity_over_relaxation_time_by_axis_1e18_per_ohm_m_s": {"a": {"300 K": [0.084, 0.84, 8.4, 78], "600 K": [0.093, 0.8, 8.0, 74], "900 K": [0.63, 1.0, 7.4, 69]}, "b": {"300 K": [0.0031, 0.03, 0.29, 4.2], "600 K": [0.0046, 0.034, 0.34, 3.9], "900 K": [0.066, 0.065, 0.36, 3.6]}, "c": {"300 K": [0.014, 0.14, 1.2, 12], "600 K": [0.017, 0.12, 1.1, 11], "900 K": [0.25, 0.22, 1.0, 9.3]}}, "undoped_seebeck_coefficient_microvolt_per_K": {"300 K": null, "600 K": -49, "900 K": -42}, "undoped_seebeck_coefficient_with_scattering_by_density_of_states_microvolt_per_K": {"300 K": 337, "600 K": 138, "900 K": 73}, "undoped_seebeck_coefficient_by_axis_microvolt_per_K": {"a": {"300 K": -456, "600 K": -288, "900 K": -213}, "b": {"300 K": 400, "600 K": 303, "900 K": 248}, "c": {"300 K": 685, "600 K": 405, "900 K": 286}}, "undoped_conductivity_over_relaxation_time_1e18_per_ohm_m_s": {"300 K": 1.4e-05, "600 K": 0.021, "900 K": 0.31}, "undoped_conductivity_over_relaxation_time_by_axis_1e18_per_ohm_m_s": {"a": {"300 K": 2.6e-05, "600 K": 0.041, "900 K": 0.61}, "b": {"300 K": 1.9e-06, "600 K": 0.0039, "900 K": 0.068}, "c": {"300 K": 1.3e-05, "600 K": 0.019, "900 K": 0.26}}, "undoped_carriers_of_each_sign_per_cm3": {"300 K": 210000000000000.0, "600 K": 3.5e+17, "900 K": 5.5e+18}, "fermi_level_above_the_conduction_band_bottom_eV": {"300 K": [-0.1, -0.04, 0.03, 0.16], "600 K": [-0.27, -0.16, -0.03, 0.14], "900 K": [-0.33, -0.27, -0.11, 0.12]}, "conductivity_mass_in_electron_masses": {"300 K": [0.83, 0.84, 0.85, 0.9], "600 K": [0.89, 0.89, 0.9, 0.96], "900 K": [0.96, 0.96, 0.96, 1.0]}, "seebeck_mass_in_electron_masses": {"300 K": [2.2, 2.2, 2.3, 2.3], "600 K": [2.3, 2.3, 2.3, 2.1], "900 K": [2.1, 2.1, 2.1, 1.9]}, "highest_power_factor_over_relaxation_time_1e10_W_per_m_K2_s": {"300 K": 18, "600 K": 42, "900 K": 59}, "doping_at_that_power_factor_per_cm3": {"300 K": 3e+20, "600 K": 5e+20, "900 K": 7e+20}, "seebeck_coefficient_at_that_power_factor_microvolt_per_K": {"300 K": -131, "600 K": -159, "900 K": -170}, "gap_of_these_bands_eV": 0.63}, "ground_state": {"method": "r²SCAN", "program": "dft", "energy_above_hull_meV_per_atom": 82, "magnetic_order": "none"}, "notes_on_the_results": {"notes": ["The undoped crystal's own electrons and holes change the coefficient by 10 μV/K or more up to 10¹⁸ per cm³ at 600 K and up to 10¹⁹ at 900 K, and the second set's often at heavier doping and lower temperature too. Those values hang on the gap, and on giving electrons and holes the same relaxation time. r²SCAN usually makes a gap too narrow.", "The bands have a gap of 0.63 eV, against a gap of 0.67 eV without spin–orbit coupling.", "Within 0.3 eV of their bottom, the conduction bands have minima at Γ (one valley), at the zone-boundary point k = (0, 1, 0.5) (one valley, 0.09 eV higher) and at the zone-boundary point k = (0.5, 0.5, 0) (one valley, 0.12 eV higher). Here k is in the reciprocal axes of the conventional cell. Valleys with a barrier of under 15 meV between them count as one. Where two bands cross, the interpolation can make the crossing look like a valley.", "The sums count the calculated bands' states within 1.2 eV of the band edges, with BoltzTraP2's limit on the Fermi function's argument (fd._FD_XMAX) set to 60. For the second set, our script finds the mean squared velocity at each energy in bins of 0.005 meV, on up to eight randomly shifted k-meshes.", "BoltzTraP2 interpolated the bands from 632 k-points that symmetry leaves distinct, and misses further points near the edges by about 1 meV. The crystal's lattice planes lie up to 10.0 Å apart, so each k-point near a band edge was put on a line of 12 across the zone, at right angles to those planes. As a check, the sums were repeated with lines of half as many, and with a Fourier series that is smoother from one line to the next, each time with other random shifts. That changes the given tables of Seebeck coefficients and conductivities by 4% or less, with a coefficient's size taken as at least 86 μV/K and at most 500. Any that it changes by over 5%, or doesn't give, is null, as is an axis's coefficient wherever its conductivity is. So is any mass or power factor that rests on one, or itself changes by over 10%, or whose best doping isn't settled.", "The undoped values hang on the gap, and the coefficient above all on the assumption that electrons and holes have the same relaxation time. At 600 and 900 K the two sets disagree even in its sign, so the bands alone don't settle it. At 300 K they hold only for a perfect crystal, since a real one's defects can outnumber so few carriers.", "The values without an axis are for grains of all orientations side by side. It can conduct under 5% as well along b as it does at best, so the coefficient there is of little use, and a few carriers of the other sign can set it."]}, "run_times": {"this_property": ["r²SCAN+SOC single point with band energies, 3 runs (12 atoms, 80 k-points): from 30 s (bands at 34 k-points) to 1.9 min (bands at 205 k-points) on 16 vCPUs (Intel Xeon), summing to 3.6 min.", "r²SCAN+SOC single point with band energies, 2 runs (12 atoms, 80 k-points): 55 s (bands at 156 k-points) and 61 s (bands at 155 k-points) on 16 vCPUs (Intel Xeon).", "BoltzTraP2, band interpolation and Boltzmann transport, 3 runs (12 atoms, 11 bands): from 12 s (494 irreducible k-points) to 14 s (632 irreducible k-points) on 4 vCPUs (AMD EPYC), summing to 38 s.", "BoltzTraP2, band interpolation and search for valleys (12 atoms, 11 bands, 327 irreducible k-points): 3 s on 4 vCPUs (AMD EPYC).", "Together these used 91 vCPU-minutes."]}}